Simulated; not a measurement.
{"formula": "AuSbOS", "space_group": "P2_1", "property": "electric field gradients and quadrupole couplings", "method": {"name": "r²SCAN", "program": "dft", "known_error": "These runs use's own PAW data, which differ from the ground state's."}, "notes": ["The gradients are for atoms at rest. Vzz is the tensor's principal value of largest size. A coupling is the size of eQVzz/h, for the isotope's tabulated quadrupole moment Q (Stone, IAEA, INDC(NDS)-0833, 2021). A site's number counts its element's sites in the structure's order.", "Spin–orbit coupling is left out, which can move the gradients at and beside Au and Sb. In our tests it moved some heavy elements' by next to nothing, and Bi's in Bi₂Se₃ by over half.", "The remaining notes are on the crystal's structure and ground state.", "In our tests on compounds of Rh, Ir, Pd, Pt or Au with oxygen or a halogen, the gap in r²SCAN was typically 30 to 50% narrower than HSE06's, which may itself be too wide.", "With spin–orbit coupling a gap in r²SCAN is usually too narrow, so it needn't be nearer the real one than the gap without."], "caution": "Some of these results are doubtful; see the notes after them.", "values": {"sites": {"Au1": {"Vzz_1e21_V_per_m2": -51.5, "asymmetry": 0.11, "Vzz_axis": "towards a neighbouring S", "isotope": "197Au", "quadrupole_coupling_size_MHz": 681, "highest_NQR_line_MHz": 341}, "Au2": {"Vzz_1e21_V_per_m2": -43.9, "asymmetry": 0.04, "Vzz_axis": "towards a neighbouring S", "isotope": "197Au", "quadrupole_coupling_size_MHz": 581, "highest_NQR_line_MHz": 291}, "Sb1": {"Vzz_1e21_V_per_m2": -39.3, "asymmetry": 0.44, "isotope": "121Sb", "quadrupole_coupling_size_MHz": 516, "highest_NQR_line_MHz": 150}, "Sb2": {"Vzz_1e21_V_per_m2": -29.8, "asymmetry": 0.09, "isotope": "121Sb", "quadrupole_coupling_size_MHz": 391, "highest_NQR_line_MHz": 117}, "O1": {"Vzz_1e21_V_per_m2": -7.69, "asymmetry": 0.53, "isotope": "17O", "quadrupole_coupling_size_MHz": 4.76, "highest_NQR_line_MHz": 1.36}, "O2": {"Vzz_1e21_V_per_m2": 10.1, "asymmetry": 0.69, "isotope": "17O", "quadrupole_coupling_size_MHz": 6.24, "highest_NQR_line_MHz": 1.74}, "S1": {"Vzz_1e21_V_per_m2": 9.54, "asymmetry": 0.98, "isotope": "33S", "quadrupole_coupling_size_MHz": 16.0, "highest_NQR_line_MHz": 9.2}, "S2": {"Vzz_1e21_V_per_m2": -6.57, "asymmetry": 0.96, "isotope": "33S", "quadrupole_coupling_size_MHz": 11.0, "highest_NQR_line_MHz": 6.31}}}, "structure": {"cell": {"a": 6.814, "b": 4.277, "c": 13.51, "beta": 102.5}, "sites": [["Au", "2a", 0.0589, 0, 0.1747], ["Au", "2a", 0.3298, 0.2059, -0.0047], ["Sb", "2a", 0.0282, 0.2358, 0.4083], ["Sb", "2a", 0.4317, 0.3714, 0.7138], ["O", "2a", 0.0142, 0.2018, 0.5553], ["O", "2a", 0.2629, 0.7151, 0.6438], ["S", "2a", 0.2046, 0.1693, 0.8225], ["S", "2a", 0.3538, 0.2556, 0.1675]], "relaxed_in": "r²SCAN", "starting_structure": "a calculated one from the Open Quantum Materials Database"}, "ground_state": {"method": "r²SCAN", "program": "dft", "energy_above_hull_meV_per_atom": 49, "magnetic_order": "none"}, "notes_on_the_results": {"notes": ["By Löwdin's projections in the DFT code, Au1's d orbitals hold 9.67 electrons, and dxy + dx²−y² − (dxz + dyz)/2 − dz² is +0.24, with z along the axis of Vzz; Au2's d orbitals hold 9.69 electrons, and dxy + dx²−y² − (dxz + dyz)/2 − dz² is +0.24, with z along the axis of Vzz. These counts move charge from anions to cations, so they compare only between sites with like neighbours, and to about 0.03 electron. A positive imbalance makes Vzz more positive, but uneven p orbitals, which aren't counted, often outweigh it.", "The gradient at Au1 and Au2 is less sure than the known error says. Those of linear gold(I) were 11 to 38% too small, and those of square-planar gold(III) up to 1.9 mm/s off, most of all where the measured one is near zero.", "Where the asymmetry is near 1, Vzz's sign and axis say little.", "The remaining notes are on the crystal's structure and ground state.", "The crystal's relaxation moved far from the starting structure."]}, "run_times": {"this_property": ["r²SCAN single point with electric field gradients (16 atoms, 120 k-points): 94 s on 4 vCPUs (Intel Xeon).", "r²SCAN single point (16 atoms, 120 k-points): 24 s on 16 vCPUs (AMD EPYC).", "Together these used 13 vCPU-minutes."]}}